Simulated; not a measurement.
{"material": "amorphous Nb₅₀Ti₅₀ oxide", "nominal_atomic_percent": {"Nb": 15.38, "O": 69.23, "Ti": 15.38}, "how_its_cells_were_made": "The learned potential PET-MAD-S 1.6 cooled 6 melts of about 104 atoms (starting temperature 3200 to 3800 K) at 69 to 83 K/ps, with its pressure corrected to DFT's, to 45% of their starting temperature, and then to 300 K in a few ps. VASP, in r²SCAN+rVV10 without spin, then relaxed each glass's atoms and volume at 0 K. Springs kept the hot anions from pairing. So fast a quench leaves more disorder than a real glass has, and the composition may really crystallise or unmix.", "cell": "Number 5 of 6. One cell's values scatter about the glass's.", "atoms_in_the_cell": {"Nb": 16, "O": 72, "Ti": 16}, "structure": {"method": "A learned potential's quench, last relaxed in r²SCAN+rVV10 by our DFT code.", "cubic_cell_side_angstrom": 10.947, "positions_angstrom": {"Nb": [[3.79, 5.38, 5.8], [5.16, 0.41, 5.59], [7.0, 10.79, 2.98], [3.64, 6.63, 9.26], [10.58, 7.9, 1.98], [0.93, 9.85, 7.71], [2.64, 9.82, 1.32], [9.93, 9.68, 10.08], [5.71, 3.92, 10.03], [1.52, 4.85, 0.94], [8.95, 10.51, 5.69], [7.6, 3.72, 1.82], [9.27, 5.99, 10.27], [7.04, 3.77, 5.21], [4.31, 10.24, 8.73], [2.48, 1.92, 6.48]], "O": [[0.44, 8.61, 8.99], [1.91, 8.74, 6.43], [8.85, 10.26, 3.6], [5.76, 3.17, 2.55], [5.32, 5.53, 9.04], [3.58, 8.37, 8.53], [8.97, 7.31, 2.66], [6.98, 5.29, 2.94], [9.79, 2.67, 8.98], [2.61, 8.19, 3.74], [2.02, 6.08, 5.04], [10.69, 10.94, 8.91], [6.93, 7.77, 0.88], [2.29, 3.73, 5.95], [4.52, 6.96, 5.23], [7.97, 2.89, 6.42], [1.91, 2.49, 8.4], [2.06, 0.57, 0.21], [3.39, 1.36, 4.84], [5.59, 4.84, 0.7], [4.45, 9.78, 5.02], [6.99, 2.78, 0.16], [7.1, 1.17, 9.17], [10.66, 4.01, 4.64], [10.62, 1.39, 1.9], [2.26, 5.79, 10.22], [0.17, 8.81, 3.58], [8.48, 6.09, 8.64], [7.1, 3.82, 8.61], [5.64, 2.41, 5.19], [3.12, 5.13, 1.7], [5.92, 9.35, 9.59], [10.77, 6.75, 5.66], [5.1, 6.85, 2.73], [8.52, 9.08, 9.09], [8.21, 3.17, 3.78], [0.28, 4.58, 7.59], [1.55, 8.44, 1.05], [8.94, 0.26, 10.78], [0.96, 3.5, 2.33], [7.69, 5.44, 5.97], [3.21, 5.8, 7.53], [4.48, 0.83, 9.81], [1.1, 0.81, 6.47], [7.71, 1.36, 2.02], [8.78, 0.71, 7.1], [5.47, 4.63, 6.45], [5.32, 0.65, 3.38], [10.28, 9.72, 1.26], [10.53, 9.7, 6.27], [7.98, 9.07, 6.34], [10.3, 1.16, 4.32], [6.46, 10.41, 1.05], [0.43, 6.16, 1.75], [3.72, 9.67, 10.69], [9.43, 3.6, 1.77], [6.34, 7.36, 7.62], [4.12, 1.05, 7.2], [10.79, 4.86, 10.34], [9.85, 7.66, 10.94], [6.57, 8.86, 3.36], [7.03, 0.2, 5.04], [8.07, 5.21, 0.43], [4.06, 3.2, 9.91], [3.23, 2.16, 2.17], [4.16, 4.33, 4.03], [4.3, 9.22, 2.06], [2.42, 10.82, 8.62], [1.62, 0.02, 2.61], [5.72, 10.22, 7.29], [4.53, 7.23, 10.83], [1.58, 3.01, 10.86]], "Ti": [[7.32, 0.84, 0.09], [7.09, 7.26, 2.54], [10.64, 10.85, 2.95], [0.39, 3.55, 9.02], [4.89, 5.08, 2.42], [10.14, 2.84, 3.36], [4.41, 2.39, 3.52], [4.35, 8.28, 3.87], [7.03, 8.95, 7.91], [1.19, 7.87, 5.04], [5.38, 8.76, 0.38], [1.52, 1.82, 1.59], [8.21, 2.17, 8.19], [0.57, 5.1, 5.8], [2.83, 1.68, 9.82], [6.89, 5.6, 7.59]]}}, "density": {"method": "The volume that VASP's r²SCAN+rVV10 gave after the learned potential's quench.", "known_error": "It was 4% from the measured density (root mean square) in 45 oxide glasses and dense films.", "g_per_cm3": 4.31}, "thermal_conductivity": {"method": "Calculated by the harmonic theory of Allen and Feldman, in r²SCAN+rVV10 without spin, by our plane-wave PAW DFT code. That relaxed the cell's atoms again at its volume, to 0.003 eV/Å, and found its force constants by perturbation theory, at 500 eV and Γ. They were interpolated to 4×4×4 wavevectors, with the long-ranged forces of the Born charges. A mode's diffusivity sums its couplings to the others by the heat flux, and we gave that sum's delta function a Gaussian's standard deviation of 1.1 meV, which is four spacings of the lower half of the modes. The modes have Bose–Einstein statistics, and the structure is frozen at every temperature. Anharmonicity, the long free paths of sound waves, any electrons' heat and a film's interfaces are left out.", "known_error": "It usually reads low, and it failed its check on films. For about 55 bulk oxide glasses at room temperature, it gave a median 0.8 of the measured value, and 0.65 to 1.1 for eight in ten. About a quarter of those were measured as diffusivities, which we multiplied by our own heat capacities. For 19 oxide and nitride films the median was 0.8 too, but that range was 0.5 to 1.6, and it predicted the changes between one laboratory's films no better than assuming none. In–Zn and In–Ga–Zn oxides read 0.45 to 0.75, and no oxide of Hf or Zr could be checked. Other temperatures are nearly unchecked, and the cold values can be much lower still, as Si₃N₄'s was at 100 K.", "at_300_k_w_per_m_k": 0.998, "along_x_y_and_z_at_300_k_w_per_m_k": [0.93, 1.06, 1.0], "by_temperature_w_per_m_k": {"100 K": 0.482, "150 K": 0.681, "200 K": 0.823, "250 K": 0.925, "300 K": 0.998, "400 K": 1.09, "500 K": 1.15, "600 K": 1.18}}, "dielectric_response": {"method": "Perturbation theory in r²SCAN+rVV10 by our DFT code, on a shifted 2×2×2 mesh, with the ions' part from the harmonic modes at Γ. One soft mode can dominate that part in a cell.", "known_error": "These weren't themselves checked against measurements. In 356 oxide cells both constants were a median 2% above those of a method in VASP, whose static constant erred by about 25% against measured oxides. That one was 1.6 to 1.8 times too high for five of nine films with much La or Zr, and only 0.4 to 0.6 of the four highest measured constants, those of Nb₂O₅, SrTa₂O₆, LaLuO₃ and a bismuth borate.", "electronic_dielectric_constant": 5.2, "static_dielectric_constant": 27.8, "mean_born_charges_e": {"Nb": 6.37, "O": -2.62, "Ti": 5.41}}, "run_times": ["r²SCAN+rVV10 relaxation, perturbation theory with a field and Allen–Feldman sums in our DFT code (104 atoms): 584 s on 16 vCPUs (AMD EPYC)."]}